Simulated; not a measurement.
{"formula": "Ca6In2O", "space_group": "Fm-3m", "property": "surface energy and work function", "of": {"face": "(1 1 1)", "termination": "Ca3In, with O at 1.40 Å beneath it as cut"}, "method": {"name": "r²SCAN on a slab", "program": "dft", "known_error": "In our r²SCAN tests on four faces of Fe and Ni, work functions were 0.25 to 1.0 eV too low, and Fe's mean surface energy matched measurement; other magnets' are untested."}, "notes": ["The slab was started in the crystal's magnetic order, and no other was tried at the face.", "The surface stress is rough: in our test on one face of a metal, it went from 0.8 to 1.9 N/m with the mesh and the thickness.", "The cut breaks 14.0 Ca–In (3.52 Å) bonds per nm², for the two new faces together.", "The slab is bare and stoichiometric. A learned potential (PET-OMat) chose its cut and starting positions, from which r²SCAN relaxed it. A reconstruction may have been missed, and no other thickness was tried.", "The remaining notes are on the crystal's structure and ground state.", "r²SCAN can give a metal moments that are too large, or that the real one lacks, and can choose the wrong order."], "values": {"surface_energy_J_per_m2": 0.71, "work_function_eV": 3.55, "tensile_surface_stress_averaged_over_directions_N_per_m": 0.2, "outer_atoms_move_out_from_slab_middle_A": {"Ca": -0.02, "In": -0.14}}, "structure": {"cell": {"a": 9.946}, "sites": [["Ca", "24e", 0.2406, 0, 0], ["In", "8c", 0.25, 0.25, 0.25], ["O", "4a", 0, 0, 0]], "relaxed_in": "r²SCAN", "starting_structure": "a calculated one from the Alexandria database", "slab": {"atoms": 18, "thickness_A": 11.5, "surface_cell": {"a": 7.03, "b": 7.03, "gamma": 120.0}}}, "ground_state": {"method": "r²SCAN", "program": "dft", "energy_above_hull_meV_per_atom": 46, "magnetic_order": "ferromagnetic", "kind_of_order_is_decided_in_this_method": false}, "run_times": {"this_property": ["The learned potential PET-OMat, first guess at the structure, which DFT may not use (9 atoms): 11 s on 4 vCPUs (AMD EPYC).", "The learned potential PET-OMat, screening and relaxations of candidate slabs, 3 runs (at most 96 atoms): from 31 s (1 face) to 2.0 min (7 faces) on 16 vCPUs, summing to 3.6 min.", "r²SCAN relaxation in a fixed cell, 6 runs (spin-polarised, cell with vacuum): from 46 s (18 atoms, 36 k-points, 5 steps) to 6.2 min (27 atoms, 24 k-points, 5 steps) on 16 vCPUs (AMD EPYC), summing to 15 min.", "r²SCAN single point, 8 runs (spin-polarised): from 29 s (18 atoms, 64 k-points, cell with vacuum) to 4.3 min (27 atoms, 64 k-points, cell with vacuum) on 16 vCPUs (AMD EPYC), summing to 17 min.", "Together these used 9.4 vCPU-hours.", "These runs were for 5 cuts of its faces together."]}}